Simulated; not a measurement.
{"material": "amorphous SiO₂/largely crystalline HfO₂ with an oxide layer of Cs", "family": "dipole layers between amorphous silica and largely crystalline hafnia", "design": {"dopant": "Cs", "codopant": null, "share": 50}, "added_cations_1e14_per_cm2": {"Cs": 7.26}, "method": "Learned potentials made this structure. NEP89 quenched the two films, and PET-MAD relaxed them, and then, with every mass set to 25 u, melted the middle of the stack at 5000 K, held it at 3200 K for 4.5 ps, cooled it to 1400 K in 9 ps and then to 100 K, and relaxed it. r²SCAN at 500 eV (PAW, Γ point, dipole correction) then relaxed it for up to 12 steps, towards 0.12 eV/Å. Atoms tagged 0 stayed where the potentials put them, and those tagged 2 moved as one body. The undoped stacks' and crystalline oxides' values were calculated beforehand in the DFT code, with the same PAW files. A threshold shift is the vacuum step of a blank, which is the same stack with a layer of HfO₂, less this stack's.", "check_against_measurements": "This method missed its check: for six elements, differences between mean shifts were 0.32 V off, where 0.25 was allowed and predicting no change gives 0.44. That supports a large change's direction, and not its size. The other quantities are unchecked. No measured shift was compared for Cs.", "limits": "There is no silicon channel, gate metal or fixed charge, and the layer was put at the interface by hand. The potentials have no explicit long-range electrostatics. PET-MAD's energies favour large dipoles more than r²SCAN's do, so it probably exaggerates differences between layers. The slab's free faces can set its gap. The melt's height is fixed by an assumed volume for each oxide, which the added thickness mostly repeats.", "note": "This is one small glass. Its step scatters from glass to glass by 0.6 to 1.2 V, depending on the layer, so only the mean of many is a prediction. A state's shares are as the DFT code divides it among the atoms, and another division would give other shares.", "zero_of_the_shifts": "The blank only adds HfO₂ to HfO₂, which should shift nothing, yet its vacuum step lies 0.26 ± 0.05 V from that of the stack with no layer, for an unknown cause. So the zero of these shifts is unsure by about that much, and those from the blank were mostly more negative than the measured ones.", "threshold_shift_of_all_cells_V": {"mean": -2.41, "standard_error": 0.131, "cells": 118, "mean_from_the_stack_with_no_layer": -2.133}, "r2SCAN": {"vacuum_step_hafnia_less_silica_eV": 1.115, "slab_gap_eV": 2.689, "highest_filled_state_shares": {"Si": 0.0, "O": 0.91, "Hf": 0.05, "Cs": 0.04}, "lowest_empty_state_shares": {"Si": 0.25, "O": 0.68, "Hf": 0.01, "Cs": 0.06}, "threshold_shift_V": -2.641, "largest_force_left_eV_per_angstrom": 0.558, "dopants": {"Cs": {"effective_coordination_number": 4.64, "oxygen_bond_angstrom": 3.003, "share_of_its_oxygens_on_Si": 0.42, "share_of_its_oxygens_on_Hf": 0.58}}, "Si_O_Si_bridges": 47, "oxygens_on_one_Si": 2, "O_O_bonds": 0}, "structure_from_the_learned_potentials": {"cell_angstrom": [10.5, 10.5, 31.0], "elements": "Si Si O O Si O Si O Si Si O O O O O O Si O O Si O O Si O O O O O Si O O O O Si O O Si Si O O Si O Si Si O O Si Si O O O O O O Si O O O O O O O Si O O Si O Si Si O O Si O O O Hf Hf O Hf Hf O Hf Hf O O O O O O Hf O O O O O O O O O Hf Hf O O O Hf Hf O O O Hf O O O O Hf O Hf O O Hf Hf O Hf Hf Hf Hf O O O O O Hf O Hf O O O O O Hf O O O Hf Cs Cs O O O Cs O Cs Cs Cs Cs Cs", "tags": "101011110001111000100001101100000001100111100011101010011100011000010001112212221112122122111221222121121112122221211122121121211122221121211122111111111111", "positions_angstrom": [[0.65, 3.949, 12.046], [3.743, 7.962, 6.424], [10.083, 10.483, 13.051], [6.683, 7.696, 8.319], [9.475, 6.494, 12.206], [1.314, 7.824, 9.784], [6.005, 10.03, 12.562], [2.718, 5.636, 9.498], [7.82, 4.75, 7.477], [2.595, 2.684, 7.754], [5.491, 1.182, 6.591], [2.147, 0.795, 12.826], [4.523, 5.323, 13.027], [4.476, 10.49, 13.032], [5.942, 10.088, 10.875], [7.615, 5.301, 8.996], [2.109, 6.927, 8.734], [10.08, 1.79, 8.59], [6.274, 6.85, 10.741], [6.416, 6.373, 9.204], [4.412, 10.348, 8.553], [3.906, 3.559, 8.073], [4.159, 0.345, 7.016], [7.998, 8.761, 11.886], [5.838, 8.361, 12.897], [9.396, 4.462, 7.314], [4.044, 2.673, 12.872], [4.018, 1.219, 10.746], [6.806, 7.455, 6.708], [1.114, 6.364, 7.602], [6.284, 1.548, 9.087], [2.072, 2.208, 9.19], [2.573, 7.153, 5.572], [4.028, 4.717, 9.194], [5.128, 5.672, 8.541], [0.194, 3.614, 10.515], [10.201, 8.03, 9.776], [6.64, 1.864, 7.522], [7.368, 5.939, 6.452], [2.188, 4.337, 12.139], [0.607, 1.12, 12.475], [10.248, 5.16, 12.631], [9.516, 9.204, 12.212], [9.496, 8.738, 6.78], [3.752, 9.564, 6.124], [1.523, 3.654, 7.08], [3.669, 1.196, 12.333], [0.575, 2.214, 9.746], [4.407, 4.093, 10.644], [0.493, 5.216, 5.384], [10.126, 7.83, 12.926], [6.892, 3.44, 7.244], [0.251, 2.636, 12.971], [9.544, 8.254, 8.341], [1.056, 6.641, 6.01], [9.566, 6.754, 10.596], [10.087, 9.329, 10.714], [0.486, 1.105, 10.89], [3.296, 7.754, 7.989], [2.926, 1.389, 6.863], [8.011, 1.134, 7.124], [7.078, 0.418, 13.255], [3.846, 4.192, 12.214], [10.473, 7.84, 5.827], [5.292, 7.533, 6.092], [9.605, 1.288, 7.096], [10.063, 10.273, 6.714], [5.179, 0.534, 9.808], [0.107, 3.94, 6.376], [7.954, 8.522, 6.237], [10.096, 2.412, 5.988], [6.928, 7.516, 12.057], [3.124, 0.659, 19.714], [8.217, 0.898, 20.4], [1.912, 4.056, 23.799], [8.631, 0.555, 25.18], [6.86, 2.336, 19.838], [4.63, 7.561, 23.605], [3.385, 0.557, 25.19], [6.046, 2.307, 24.08], [3.33, 7.579, 19.714], [2.057, 9.347, 19.716], [1.801, 2.264, 19.794], [9.882, 4.059, 23.594], [0.599, 5.811, 22.013], [9.881, 0.558, 23.598], [4.681, 2.311, 25.557], [5.837, 9.331, 21.917], [4.63, 0.561, 23.602], [0.798, 5.807, 24.08], [3.153, 2.265, 21.685], [3.053, 3.957, 19.799], [8.731, 9.043, 21.157], [9.879, 7.558, 23.595], [1.911, 7.559, 23.8], [5.715, 0.558, 19.823], [9.929, 2.31, 25.554], [7.489, 9.308, 25.604], [7.488, 5.803, 25.609], [2.067, 5.832, 19.702], [6.045, 9.307, 24.082], [5.656, 4.167, 19.859], [7.524, 9.136, 18.248], [2.238, 2.308, 25.616], [10.091, 7.587, 21.481], [9.862, 0.394, 21.416], [7.177, 2.609, 17.993], [2.239, 9.308, 25.615], [2.087, 9.237, 17.824], [3.383, 7.558, 25.192], [7.16, 0.557, 23.789], [4.631, 4.065, 23.605], [1.91, 0.558, 23.802], [3.428, 5.827, 21.533], [0.798, 2.307, 24.084], [5.738, 2.326, 21.878], [7.088, 9.509, 20.05], [8.809, 6.144, 20.858], [9.93, 9.304, 25.555], [8.634, 7.554, 25.181], [9.892, 4.218, 21.425], [7.487, 2.305, 25.603], [4.372, 0.6, 21.408], [4.464, 7.629, 21.408], [0.797, 9.307, 24.083], [6.932, 5.633, 20.437], [7.161, 4.057, 23.79], [5.923, 5.748, 22.04], [6.107, 7.451, 20.019], [0.73, 7.582, 19.868], [7.157, 7.555, 23.796], [3.383, 4.057, 25.191], [9.929, 5.805, 25.552], [8.634, 4.055, 25.179], [0.517, 4.206, 19.842], [0.205, 2.314, 21.804], [4.68, 5.808, 25.566], [0.628, 9.324, 22.008], [2.237, 5.808, 25.611], [4.268, 3.954, 21.454], [0.563, 0.41, 19.87], [8.099, 3.768, 20.682], [4.682, 9.31, 25.561], [6.043, 5.805, 24.088], [10.278, 7.804, 17.193], [4.67, 7.873, 17.34], [7.913, 6.346, 12.677], [1.657, 2.357, 17.908], [2.089, 5.821, 17.826], [2.925, 7.652, 12.686], [3.332, 9.324, 21.515], [10.011, 3.922, 17.246], [2.889, 0.665, 16.213], [7.302, 3.118, 11.867], [8.032, 0.577, 16.343], [4.234, 3.927, 17.205]]}, "structure_after_r2SCAN": {"cell_angstrom": [10.5, 10.5, 31.0], "elements": "Si Si O O Si O Si O Si Si O O O O O O Si O O Si O O Si O O O O O Si O O O O Si O O Si Si O O Si O Si Si O O Si Si O O O O O O Si O O O O O O O Si O O Si O Si Si O O Si O O O Hf Hf O Hf Hf O Hf Hf O O O O O O Hf O O O O O O O O O Hf Hf O O O Hf Hf O O O Hf O O O O Hf O Hf O O Hf Hf O Hf Hf Hf Hf O O O O O Hf O Hf O O O O O Hf O O O Hf Cs Cs O O O Cs O Cs Cs Cs Cs Cs", "tags": "101011110001111000100001101100000001100111100011101010011100011000010001112212221112122122111221222121121112122221211122121121211122221121211122111111111111", "positions_angstrom": [[0.668, 3.958, 12.059], [3.743, 7.962, 6.424], [10.137, 10.465, 13.034], [6.683, 7.696, 8.319], [9.468, 6.487, 12.198], [1.316, 7.843, 9.75], [6.045, 10.038, 12.566], [2.698, 5.611, 9.447], [7.82, 4.75, 7.477], [2.595, 2.684, 7.754], [5.491, 1.182, 6.591], [2.187, 0.849, 12.778], [4.583, 5.305, 13.101], [4.55, 10.559, 13.027], [5.977, 10.104, 10.878], [7.615, 5.301, 8.996], [2.109, 6.927, 8.734], [10.08, 1.79, 8.59], [6.271, 6.872, 10.726], [6.416, 6.373, 9.204], [4.412, 10.348, 8.553], [3.906, 3.559, 8.073], [4.159, 0.345, 7.016], [8.017, 8.731, 11.832], [5.87, 8.376, 12.914], [9.396, 4.462, 7.314], [4.097, 2.702, 12.851], [4.026, 1.227, 10.725], [6.806, 7.455, 6.708], [1.114, 6.364, 7.602], [6.284, 1.548, 9.087], [2.072, 2.208, 9.19], [2.573, 7.153, 5.572], [4.028, 4.717, 9.194], [5.128, 5.672, 8.541], [0.254, 3.634, 10.511], [10.211, 8.029, 9.783], [6.64, 1.864, 7.522], [7.368, 5.939, 6.452], [2.206, 4.357, 12.192], [0.642, 1.121, 12.466], [10.238, 5.153, 12.645], [9.52, 9.203, 12.204], [9.496, 8.738, 6.78], [3.752, 9.564, 6.124], [1.523, 3.654, 7.08], [3.705, 1.225, 12.32], [0.574, 2.22, 9.759], [4.4, 4.15, 10.656], [0.493, 5.216, 5.384], [10.111, 7.822, 12.924], [6.892, 3.44, 7.244], [0.266, 2.637, 12.971], [9.544, 8.254, 8.341], [1.056, 6.641, 6.01], [9.59, 6.74, 10.586], [10.082, 9.333, 10.699], [0.484, 1.106, 10.883], [3.296, 7.754, 7.989], [2.926, 1.389, 6.863], [8.011, 1.134, 7.124], [7.161, 0.337, 13.306], [3.871, 4.231, 12.23], [10.473, 7.84, 5.827], [5.292, 7.533, 6.092], [9.605, 1.288, 7.096], [10.063, 10.273, 6.714], [5.197, 0.54, 9.821], [0.107, 3.94, 6.376], [7.954, 8.522, 6.237], [10.096, 2.412, 5.988], [6.926, 7.517, 12.05], [3.667, 0.893, 18.722], [8.798, 1.146, 19.245], [2.512, 4.308, 22.743], [9.231, 0.807, 24.125], [7.385, 2.604, 18.788], [5.23, 7.813, 22.549], [3.985, 0.809, 24.134], [6.646, 2.559, 23.024], [3.958, 7.782, 18.628], [2.656, 9.547, 18.645], [2.355, 2.512, 18.785], [10.482, 4.311, 22.538], [1.212, 6.056, 20.915], [10.481, 0.81, 22.542], [5.281, 2.562, 24.501], [6.432, 9.581, 20.856], [5.23, 0.813, 22.546], [1.398, 6.059, 23.024], [3.727, 2.517, 20.65], [3.603, 4.216, 18.786], [9.331, 9.303, 20.089], [10.479, 7.81, 22.539], [2.511, 7.811, 22.744], [6.258, 0.805, 18.777], [10.529, 2.562, 24.498], [8.089, 9.56, 24.548], [8.088, 6.055, 24.553], [2.625, 6.086, 18.74], [6.645, 9.559, 23.026], [6.214, 4.441, 18.815], [8.086, 9.328, 17.267], [2.838, 2.559, 24.56], [10.677, 7.846, 20.464], [10.446, 0.641, 20.335], [7.518, 2.869, 16.887], [2.839, 9.56, 24.559], [2.727, 9.439, 16.736], [3.983, 7.809, 24.136], [7.76, 0.809, 22.733], [5.231, 4.317, 22.549], [2.51, 0.809, 22.746], [3.992, 6.084, 20.494], [1.398, 2.559, 23.028], [6.327, 2.585, 20.784], [7.649, 9.779, 19.08], [9.403, 6.389, 19.828], [10.53, 9.555, 24.499], [9.234, 7.806, 24.125], [10.464, 4.474, 20.358], [8.087, 2.557, 24.547], [4.928, 0.842, 20.383], [5.063, 7.853, 20.353], [1.397, 9.558, 23.027], [7.531, 5.865, 19.408], [7.761, 4.309, 22.734], [6.503, 5.988, 20.986], [6.724, 7.686, 18.999], [1.321, 7.836, 18.831], [7.757, 7.807, 22.741], [3.983, 4.309, 24.135], [10.529, 6.056, 24.496], [9.234, 4.306, 24.123], [1.066, 4.457, 18.754], [0.794, 2.559, 20.673], [5.28, 6.06, 24.51], [1.217, 9.585, 20.936], [2.837, 6.06, 24.555], [4.846, 4.207, 20.426], [1.108, 0.604, 18.762], [8.679, 4.014, 19.568], [5.282, 9.562, 24.505], [6.643, 6.057, 23.032], [10.612, 8.073, 16.404], [5.641, 8.017, 16.35], [7.903, 6.341, 12.674], [2.303, 2.568, 16.883], [2.553, 6.053, 16.809], [2.941, 7.501, 14.057], [3.927, 9.538, 20.44], [11.008, 4.373, 16.012], [4.451, 0.93, 16.004], [7.238, 3.174, 13.855], [9.57, 0.976, 16.096], [4.742, 4.369, 16.213]]}, "run_times": ["melt and quench of 2 cells with the learned potential PET-MAD, 64 runs (156 atoms): 2,062 to 5,764 s each on 4 vCPUs (AMD EPYC, Intel Xeon).", "r²SCAN relaxation, 125 runs (156 atoms): 145 to 1,074 s each on 16 vCPUs (AMD EPYC, Intel Xeon).", "HSE06 single point, 4 runs (156 atoms): 440 to 993 s each on 16 vCPUs (AMD EPYC, Intel Xeon)."]}